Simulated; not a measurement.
{"formula": "InSn2", "space_group": "I4/mmm", "property": "Mössbauer parameters", "of": {"nucleus": "119Sn"}, "method": {"name": "r²SCAN", "program": "dft", "known_error": "In our tests its isomer shifts missed 27 measured ones by 0.12 mm/s on average, and its splittings were typically a quarter off, and too large for tin(II)."}, "notes": ["The parameters are for atoms at rest. Velocities are for the γ ray of 23.87 keV. The splitting has the sign of eQVzz, for the excited level's tabulated quadrupole moment Q of −132 mb (Stone, IAEA, INDC(NDS)-0833, 2021).", "The isomer shift is against CaSnO₃ or SnO₂, from the density at the nucleus by a straight line that is fitted to the measured shifts of 27 sites. How well it ranks similar crystals hasn't been tested.", "Spin–orbit coupling is left out, which can move the gradients at and beside In and Sn. In our tests it moved some heavy elements' by next to nothing, and Bi's in Bi₂Se₃ by over half.", "The remaining notes are on the crystal's structure and ground state.", "r²SCAN puts grey tin, the reference for Sn, about 0.1 eV per atom too far below white tin, the metal (against the real difference in Mehl et al., arXiv:2010.07168). So a metal's formation energy can be about 0.1 eV too high for each Sn atom, as our fit to measured intermetallics also finds, with a wide scatter. That changes its energy above the hull only where elemental Sn is a competing phase."], "values": {"sites": {"Sn": {"isomer_shift_mm_per_s": 2.93, "quadrupole_splitting_mm_per_s": 0.16, "Vzz_1e21_V_per_m2": -1.92, "asymmetry": 0, "Vzz_axis": "along c"}}}, "structure": {"cell": {"a": 3.446, "c": 13.67}, "sites": [["In", "2a", 0, 0, 0], ["Sn", "4e", 0, 0, 0.3323]], "relaxed_in": "r²SCAN", "starting_structure": "a calculated one from the Alexandria database"}, "ground_state": {"method": "r²SCAN", "program": "dft", "energy_above_hull_meV_per_atom": 160, "magnetic_order": "none"}, "notes_on_the_results": {"notes": ["At Sn, a coarser mesh of k-points changes the quadrupole splitting by 0.01 mm/s.", "By Löwdin's projections, Sn's valence shell holds 1.66 s and 2.25 p electrons, of which the p orbital along the axis of Vzz holds 0.76 electrons, and the two across it 0.74 each on average. These counts move charge from anions to cations, so they compare only between sites with like neighbours, and to about 0.03 electron. In our tests an imbalance of under 0.2 electron followed the gradient poorly. In a few test crystals an s electron was worth about +3.6 mm/s of shift, and a p electron −0.4."]}, "run_times": {"this_property": ["r²SCAN single point with electric field gradients (3 atoms, 11,979 k-points): 7 s on 16 vCPUs (AMD EPYC).", "r²SCAN single point with electric field gradients (3 atoms, 4,608 k-points): 13 s on 4 vCPUs (AMD EPYC).", "r²SCAN single point (3 atoms, 2,700 k-points): 11 s on 4 vCPUs (AMD EPYC).", "Together these used 3.5 vCPU-minutes."]}}